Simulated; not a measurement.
{"formula": "Li3La2PuSe6", "space_group": "C2/m", "property": "refractive index and optical absorption", "method": {"name": "r²SCAN+rVV10 by independent particles, moved to HSE06's gap, without excitons, local fields, phonons or spin–orbit coupling", "program": "dft", "known_error": "We have no test on magnets, and in our tests on 54 other crystals with direct gaps over 1.2 eV, it missed the refractive index measured below the gap by 3% on average."}, "notes": ["Spin–orbit coupling, which is left out, splits a partly filled f shell, and may change the gap and this spectrum markedly.", "The onsets share the error of HSE06's gap. We have no test on such magnets, and in our tests on four magnetic dioxides of actinides HSE06 missed the measured gap by 0.3 eV on average.", "Coordinates of k are in the reciprocal axes of the conventional cell.", "The remaining notes are on the crystal's structure and ground state.", "A partly filled 5f shell has several states in r²SCAN, and a calculation can end in one that is up to 0.1 eV per atom above the lowest, with another gap and another ranking of the magnetic orders.", "r²SCAN puts the filled 5f levels of plutonium too high and the empty ones too low, so the real gap may be much wider than r²SCAN's.", "With spin–orbit coupling a gap in r²SCAN+rVV10 is usually too narrow, so it needn't be nearer the real one than the gap without.", "r²SCAN+rVV10 can choose the wrong magnetic order, or give one to a crystal that really has none."], "caution": "Some of these results are doubtful; see the notes after them.", "values": {"refractive_index_at_long_wavelengths": 2.37, "electronic_permittivity": 5.62, "refractive_index_at_589_nm": 2.5, "refractive_index_at_589_nm_by_polarisation": {"nearly perpendicular to the ab plane": 2.4, "along b": 2.54, "at 5° from a": 2.55}, "birefringence_at_long_wavelengths": 0.122, "birefringence_at_589_nm": 0.154, "abbe_number": null, "onset_of_direct_absorption_at_1_per_μm_eV": 2.62, "onset_above_band_gap_eV": 0.51, "onset_of_direct_absorption_at_10_per_μm_eV": 3.66, "direct_absorption_at_589_nm_per_μm": 0, "efficiency_of_an_ideal_solar_cell_0.5_μm_thick_by_direct_absorption_percent": 7.7}, "structure": {"cell": {"a": 7.354, "b": 12.723, "c": 6.875, "beta": 110.61}, "sites": [["Li", "2a", 0, 0, 0], ["Li", "4g", 0, 0.3402, 0], ["La", "4h", 0, 0.1672, 0.5], ["Pu", "2d", 0, 0.5, 0.5], ["Se", "4i", 0.2587, 0, 0.759], ["Se", "8j", 0.2493, 0.3372, 0.761]], "relaxed_in": "r²SCAN+rVV10", "starting_structure": "a calculated one from the Alexandria database"}, "ground_state": {"method": "r²SCAN+rVV10", "program": "dft", "energy_above_hull_meV_per_atom": 33, "magnetic_order": "ferromagnetic", "kind_of_order_is_decided_in_this_method": false}, "notes_on_the_results": {"notes": ["Every transition is moved up by 1.50 eV, which makes the least direct gap 2.45 eV, as in HSE06. The band gap in HSE06 is 2.11 eV, and without phonons nothing is absorbed between the two.", "The transition across r²SCAN+rVV10's least direct gap, at a point near k = (0, 0.76, 0), is forbidden or nearly so: its Kane energy 2|p|²/m is under 0.01 eV. The first transition at that point whose mean Kane energy is 1 eV or more lies 2.03 eV higher.", "Some polarisation reaches 1 per μm at 2.59 eV, and at 2.73 eV all of them do, a spread of 0.14 eV. The first polarisation lies nearly perpendicular to the bc plane and the last at 26° from c, 68° apart. In between, the strongest absorption falls back to 1.6 per μm, at 2.68 eV.", "Up to 9 eV, the mean ε₂, smoothed by 0.1 eV, has peaks of 7.2 at 5.1 eV and 11 at 7.7 eV.", "The mean index rises by 0.1342 from 656 to 486 nm, for an Abbe number of 11.2, which doesn't count, since the crystal absorbs at or near those wavelengths.", "Sunlight (AM1.5G) offers 12.4 mA/cm² above the band gap of 2.11 eV, of which a film 500 nm thick on a mirror, with no reflection at its front, absorbs 4.7 by direct transitions. With only the radiative loss of a perfect absorber with that gap, a film's efficiency would be 7.7%. With so indirect a gap a real film also absorbs with a phonon's help, as silicon does, and could be far more efficient. That is as uncertain as the absorption near the edge.", "The shift exceeds the gap that it corrects, so the strength of the absorption near the edge is uncertain. Where that absorption is strong, the index is uncertain too, even at long wavelengths. In a magnet one shift for all transitions is crude, and those within an ion's own shell, which colour many such crystals, are missing. With Pu, spin–orbit coupling could lower the edge by anything from almost nothing to about 1.2 eV, and no value from this spectrum is corrected for that. If p, d or f levels of Pu form a band edge, spin–orbit coupling mixes them, which can brighten a weak or forbidden transition, though not one that parity forbids, and can shrink the spread between polarisations. r²SCAN+rVV10 misplaces the f levels of La and Pu, so the transitions from or to them are unreliable.", "The remaining notes are on the crystal's structure and ground state.", "The ground state's moments on plutonium are the spins alone, without the orbital moments that spin–orbit coupling brings. The real moments on plutonium, and their order, may be quite different, or they may vanish.", "The magnetic order is undecided, since the lowest states are too close to rank with confidence.", "The gap depends on the order: in r²SCAN+rVV10 and on the same k-points, another state, with opposed spins and no net moment, has a gap that is 0.05 eV wider."]}, "run_times": {"this_property": ["HSE06 single point with band energies, 2 runs (12 atoms, 3×3×3 k-mesh, bands at 9 k-points, spin-polarised): 4.2 to 5.7 min each on 16 vCPUs.", "PBEsol+U single point, 2 runs (12 atoms, 12 k-points, spin-polarised): 13 to 22 s each on 4 vCPUs (Intel Xeon).", "PBEsol+U search for the lowest filling of the orbitals (12 atoms, 12 k-points, spin-polarised, light settings): 28 s on 4 vCPUs (Intel Xeon).", "r²SCAN+rVV10 single point with independent-particle optics, 2 runs (12 atoms, 150 k-points, spin-polarised): 2.9 min (1 k-point for the optics, 55 empty bands) and 16 min (92 empty bands, k·p interpolation between the k-points) on 16 vCPUs (Intel Xeon).", "Together these used 7.6 vCPU-hours."]}}